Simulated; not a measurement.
{"material": "amorphous La₂Si₂O₇ on SiGe", "family": "amorphous insulators on silicon, germanium and other cubic channels", "design": {"channel": "SiGe", "host": "Si", "guest": "La", "share": 0.5, "nitrogen": 0}, "what": "one periodic stack of amorphous La₂Si₂O₇ and SiGe(001), with two interfaces", "formula": "La22Ge44O93Si66", "method": "A stack is periodic, with two abrupt interfaces on SiGe(001), and has no native oxide, interlayer, hydrogen or fixed charge. The insulator has just enough extra anions to take the electrons of the faces' cut bonds. The channel is an unstrained, ordered cell of eight atoms, and not a random alloy. The insulator was melted and quenched between the faces by the learned potential PET-MAD, with every mass set to 25 u, under restraints that keep the channel whole, its back bonds free of anions, the anions apart and the film unpolarised. Then r²SCAN relaxed it for up to about eight steps at one k-point, with the channel's inner planes held, and lined up the two sides by the potentials at their atoms. The insulator's edges are medians over 6 cells of the glass alone, which PET-MAD quenched and r²SCAN relaxed. They are from PBE0 with 1/ε∞ of exact exchange, in one snapshot of PET-MAD's zero-point and 300 K vibrations. The channel's edges are HSE06's at r²SCAN's lattice, with the valence edge raised as spin–orbit coupling raises r²SCAN's. The code is our DFT code, but for the channel's lattice and spin–orbit shift and the glass's ε∞, which are VASP's.", "check_against_measurements": {"summary": "This method failed its check, against internal photoemission from one group on 12 channels and photoemission from seven groups on silicon. Between channels, a change in the insulator's conduction edge over the channel's valence edge was 0.68 eV off (root mean square), where 0.5 was allowed and predicting no change gives 0.70. A change of insulator was 0.69 eV off for electrons, against 0.64, and 0.87 for holes, against 0.92. Without silica, both were about twice as far off as predicting no change. Against internal photoemission, the conduction edges of insulators other than silica lay 0.5 eV too low on silicon, on average, and 0.5 eV too high on germanium. Barriers for holes were 0.7 eV too high on average, and Al₂O₃'s and HfO₂'s on silicon 0.9 to 2.3 eV too high. Nine of the alloy channels weren't compared, SiGe among them. The channel's gap, which the barrier for electrons subtracts, is unchecked, as are the density, the permittivity and the bonds.", "properties": {}}, "caveats": ["The potential feels no long-range field, and it sets where the ions near the interface end up, and so the interface's dipole. Melting eight pairs again in r²SCAN moved their mean barriers by up to 0.7 eV, and the standard errors leave that out.", "A stack has a gap if r²SCAN gives it over 0.3 eV at its one k-point. The others are averaged in, and the mean is unsound if they are the majority.", "By our own rule, a cell is partly crystallised if its cations' strongest Bragg peak is over half a perfect crystal's. Glassy ones have 0.15 to 0.4 of it, and some lie between.", "The hybrid's gaps of these glasses can miss those of real films by about 2 eV either way. Silica's is 9.9 eV against a measured 8.9 (Afanas'ev and Stesmans, 2000)."], "this_stack": {"electron_barrier_ev": 2.707, "hole_barrier_ev": 3.165, "r2scan_gap_at_one_k_point_ev": 0.457}, "mean_of_all_stacks": {"electron_barrier_ev": 2.935, "hole_barrier_ev": 2.938, "percent_with_a_gap": 80.0}, "partly_crystallised": false, "strongest_bragg_peak_of_the_cations": 0.198, "mean_atom_of_the_channel_faces": {"bonds_to_insulator_anions": 1.938, "bonds_to_insulator_cations": 0.0, "bonds_along_the_face": 0.0, "share_with_under_four_bonds": 0.062}, "largest_force_left_ev_angstrom": 0.222, "quench_ps": 14.1, "structure_from_learned_potential": {"lattice_angstrom": [[11.106, 0.0, 0.0], [0.0, 11.106, 0.0], [0.0, 0.0, 33.072]], "sites_fractional": [["Si", 0.0116, 0.0216, 0.4195], ["Ge", 0.2288, 0.2205, 0.416], ["Si", 0.0333, 0.4996, 0.4259], ["Ge", 0.235, 0.7239, 0.4222], ["Si", 0.5403, 0.0096, 0.4228], ["Ge", 0.7428, 0.2429, 0.4323], ["Si", 0.5262, 0.5358, 0.423], ["Ge", 0.7481, 0.7295, 0.4092], ["Si", 0.1224, 0.3707, 0.3764], ["Ge", 0.3868, 0.1096, 0.3804], ["Si", 0.1168, 0.8706, 0.3811], ["Ge", 0.3817, 0.6246, 0.3775], ["Si", 0.6226, 0.3738, 0.3837], ["Ge", 0.8734, 0.1367, 0.3795], ["Si", 0.6303, 0.8805, 0.3741], ["Ge", 0.8923, 0.6002, 0.3774], ["Si", 0.0005, 0.2499, 0.3354], ["Ge", 0.2467, 0.9945, 0.3379], ["Si", 0.0017, 0.7458, 0.337], ["Ge", 0.2495, 0.4999, 0.3362], ["Si", 0.5013, 0.25, 0.3388], ["Ge", 0.7548, 0.0076, 0.3351], ["Si", 0.5032, 0.752, 0.3356], ["Ge", 0.7441, 0.4927, 0.3371], ["Si", 0.1223, 0.125, 0.2938], ["Ge", 0.3778, 0.375, 0.2938], ["Si", 0.1223, 0.625, 0.2938], ["Ge", 0.3778, 0.875, 0.2938], ["Si", 0.6223, 0.125, 0.2938], ["Ge", 0.8778, 0.375, 0.2938], ["Si", 0.6223, 0.625, 0.2938], ["Ge", 0.8778, 0.875, 0.2938], ["Si", 0.0027, 0.0, 0.2519], ["Ge", 0.2472, 0.25, 0.2519], ["Si", 0.0027, 0.5, 0.2519], ["Ge", 0.2472, 0.75, 0.2519], ["Si", 0.5027, 0.0, 0.2519], ["Ge", 0.7472, 0.25, 0.2519], ["Si", 0.5027, 0.5, 0.2519], ["Ge", 0.7472, 0.75, 0.2519], ["Si", 0.1223, 0.375, 0.2099], ["Ge", 0.3778, 0.125, 0.2099], ["Si", 0.1223, 0.875, 0.2099], ["Ge", 0.3778, 0.625, 0.2099], ["Si", 0.6223, 0.375, 0.2099], ["Ge", 0.8778, 0.125, 0.2099], ["Si", 0.6223, 0.875, 0.2099], ["Ge", 0.8778, 0.625, 0.2099], ["Si", 0.0027, 0.25, 0.1679], ["Ge", 0.2472, 0.0, 0.1679], ["Si", 0.0027, 0.75, 0.1679], ["Ge", 0.2472, 0.5, 0.1679], ["Si", 0.5027, 0.25, 0.1679], ["Ge", 0.7472, 0.0, 0.1679], ["Si", 0.5027, 0.75, 0.1679], ["Ge", 0.7472, 0.5, 0.1679], ["Si", 0.1223, 0.125, 0.1259], ["Ge", 0.3778, 0.375, 0.1259], ["Si", 0.1223, 0.625, 0.1259], ["Ge", 0.3778, 0.875, 0.1259], ["Si", 0.6223, 0.125, 0.1259], ["Ge", 0.8778, 0.375, 0.1259], ["Si", 0.6223, 0.625, 0.1259], ["Ge", 0.8778, 0.875, 0.1259], ["Si", 0.0032, 0.0001, 0.081], ["Ge", 0.2469, 0.2463, 0.0833], ["Si", 0.0095, 0.5011, 0.0837], ["Ge", 0.2482, 0.7468, 0.0807], ["Si", 0.5068, 0.9969, 0.0854], ["Ge", 0.7527, 0.2442, 0.0856], ["Si", 0.5072, 0.5009, 0.0857], ["Ge", 0.7452, 0.7536, 0.0811], ["Si", 0.1306, 0.3771, 0.0404], ["Ge", 0.3854, 0.1199, 0.0446], ["Si", 0.1213, 0.8751, 0.0368], ["Ge", 0.3963, 0.6242, 0.0411], ["Si", 0.629, 0.3733, 0.0472], ["Ge", 0.8809, 0.1329, 0.0393], ["Si", 0.6199, 0.8876, 0.038], ["Ge", 0.8874, 0.6288, 0.0429], ["Si", 0.9893, 0.278, 0.9994], ["Ge", 0.2826, 0.9821, 0.9978], ["Si", 0.9872, 0.7564, 0.9958], ["Ge", 0.3043, 0.4603, 0.0017], ["Si", 0.508, 0.2512, 0.0073], ["Ge", 0.7162, 0.051, 0.9951], ["Si", 0.4862, 0.7734, 0.9973], ["Ge", 0.7769, 0.4761, 0.007], ["Si", 0.4855, 0.5797, 0.5987], ["O", 0.1378, 0.2558, 0.7507], ["La", 0.6183, 0.7299, 0.6955], ["O", 0.5636, 0.7398, 0.7596], ["Si", 0.1969, 0.4662, 0.8522], ["O", 0.994, 0.6736, 0.5799], ["O", 0.9937, 0.7991, 0.5107], ["O", 0.2773, 0.288, 0.4595], ["O", 0.4408, 0.4647, 0.6249], ["Si", 0.3819, 0.5086, 0.913], ["O", 0.907, 0.7876, 0.8214], ["O", 0.8118, 0.3911, 0.7693], ["O", 0.8869, 0.375, 0.9858], ["O", 0.3473, 0.7125, 0.7206], ["O", 0.6556, 0.3209, 0.6035], ["O", 0.1776, 0.5286, 0.5373], ["O", 0.1301, 0.3368, 0.8441], ["O", 0.7736, 0.8979, 0.5134], ["O", 0.2904, 0.5277, 0.952], ["O", 0.4129, 0.4302, 0.728], ["O", 0.1308, 0.6045, 0.4355], ["La", 0.5007, 0.9328, 0.7674], ["Si", 0.9187, 0.053, 0.5756], ["La", 0.4266, 0.2562, 0.6017], ["O", 0.0654, 0.2039, 0.675], ["La", 0.4282, 0.5944, 0.7839], ["O", 0.5676, 0.0783, 0.8134], ["Si", 0.2295, 0.6262, 0.5678], ["O", 0.5534, 0.7354, 0.957], ["O", 0.5153, 0.461, 0.9229], ["O", 0.0598, 0.2175, 0.9627], ["O", 0.7127, 0.5417, 0.9635], ["O", 0.5159, 0.9179, 0.6891], ["O", 0.6899, 0.0649, 0.734], ["O", 0.8848, 0.8534, 0.9809], ["O", 0.7724, 0.0214, 0.9441], ["O", 0.2465, 0.8655, 0.6639], ["O", 0.6756, 0.8399, 0.8287], ["O", 0.2128, 0.5926, 0.6151], ["O", 0.8209, 0.2388, 0.6735], ["O", 0.9442, 0.1073, 0.6222], ["O", 0.1171, 0.1126, 0.4341], ["O", 0.933, 0.0085, 0.7268], ["O", 0.1372, 0.673, 0.6916], ["O", 0.2879, 0.0403, 0.9461], ["Si", 0.2263, 0.7815, 0.7049], ["La", 0.6344, 0.2439, 0.7783], ["O", 0.9463, 0.1559, 0.544], ["O", 0.6024, 0.1659, 0.9817], ["La", 0.0903, 0.1371, 0.9016], ["O", 0.8809, 0.4302, 0.8533], ["O", 0.4992, 0.6844, 0.633], ["La", 0.9687, 0.2753, 0.802], ["O", 0.7974, 0.8194, 0.9042], ["Si", 0.7745, 0.7779, 0.7996], ["Si", 0.4224, 0.2895, 0.7144], ["Si", 0.3765, 0.0326, 0.9052], ["O", 0.9401, 0.9691, 0.459], ["La", 0.198, 0.7304, 0.9134], ["O", 0.4267, 0.2019, 0.7537], ["O", 0.0925, 0.1076, 0.824], ["Si", 0.1536, 0.2902, 0.7037], ["O", 0.6224, 0.6484, 0.4324], ["La", 0.3343, 0.4019, 0.5099], ["O", 0.4967, 0.0635, 0.6189], ["O", 0.3117, 0.4218, 0.8815], ["O", 0.525, 0.3465, 0.5408], ["O", 0.0058, 0.9296, 0.5755], ["La", 0.0137, 0.58, 0.6417], ["La", 0.6578, 0.0679, 0.6611], ["Si", 0.3055, 0.8676, 0.8363], ["Si", 0.8104, 0.0054, 0.7527], ["O", 0.4058, 0.3381, 0.9862], ["O", 0.5199, 0.013, 0.9044], ["La", 0.0557, 0.9263, 0.7946], ["O", 0.572, 0.8697, 0.5574], ["O", 0.1905, 0.7703, 0.5595], ["Si", 0.7147, 0.8914, 0.5585], ["La", 0.8942, 0.634, 0.8724], ["O", 0.2565, 0.51, 0.8104], ["La", 0.9666, 0.361, 0.5306], ["O", 0.6937, 0.5358, 0.7215], ["O", 0.0399, 0.6909, 0.9559], ["O", 0.5431, 0.2688, 0.687], ["O", 0.3062, 0.7543, 0.4681], ["O", 0.3856, 0.6428, 0.8936], ["O", 0.8959, 0.2072, 0.8797], ["La", 0.4216, 0.8839, 0.6221], ["Si", 0.9441, 0.2392, 0.647], ["O", 0.9958, 0.9498, 0.9157], ["Si", 0.868, 0.9082, 0.9349], ["O", 0.2966, 0.2642, 0.6875], ["O", 0.7307, 0.8661, 0.655], ["La", 0.7084, 0.4149, 0.6607], ["O", 0.9498, 0.3628, 0.6218], ["O", 0.6855, 0.5912, 0.887], ["O", 0.1554, 0.8747, 0.7342], ["O", 0.3016, 0.9784, 0.8043], ["O", 0.7876, 0.631, 0.6466], ["O", 0.73, 0.3661, 0.9129], ["Si", 0.8137, 0.7691, 0.6307], ["La", 0.282, 0.1957, 0.811], ["Si", 0.885, 0.8572, 0.4846], ["O", 0.4671, 0.5267, 0.4672], ["O", 0.4177, 0.7856, 0.8231], ["O", 0.331, 0.9004, 0.8851], ["O", 0.1144, 0.5686, 0.8751], ["O", 0.7798, 0.7825, 0.5833], ["O", 0.1738, 0.8075, 0.8411], ["La", 0.7045, 0.052, 0.8634], ["O", 0.9847, 0.4314, 0.4649], ["La", 0.4884, 0.751, 0.4935], ["O", 0.3861, 0.6277, 0.5634], ["Si", 0.041, 0.792, 0.5571], ["O", 0.6292, 0.1188, 0.4328], ["La", 0.305, 0.5346, 0.6769], ["Si", 0.7217, 0.5079, 0.769], ["Si", 0.6584, 0.4912, 0.9215], ["O", 0.5041, 0.9242, 0.4594], ["O", 0.7739, 0.0139, 0.5802], ["O", 0.3147, 0.136, 0.878], ["O", 0.2793, 0.2812, 0.5625], ["Si", 0.8056, 0.3219, 0.874], ["O", 0.7816, 0.858, 0.7575], ["O", 0.84, 0.0699, 0.7959], ["O", 0.3614, 0.8445, 0.9833], ["Si", 0.6461, 0.3994, 0.561], ["O", 0.7089, 0.2603, 0.8429], ["O", 0.7738, 0.4051, 0.5388], ["O", 0.8271, 0.7605, 0.4546], ["La", 0.5633, 0.7741, 0.8901], ["O", 0.1259, 0.4258, 0.6899], ["O", 0.9496, 0.7976, 0.6468], ["O", 0.7722, 0.63, 0.7929], ["O", 0.5976, 0.4638, 0.7909], ["La", 0.0494, 0.9589, 0.6715], ["O", 0.6095, 0.5422, 0.5758]]}, "structure_after_r2scan": {"lattice_angstrom": [[11.106, 0.0, 0.0], [0.0, 11.106, 0.0], [0.0, 0.0, 33.072]], "sites_fractional": [["Si", 0.0048, 0.0254, 0.4188], ["Ge", 0.2241, 0.2227, 0.4166], ["Si", 0.0259, 0.5009, 0.4233], ["Ge", 0.2295, 0.7231, 0.4235], ["Si", 0.532, 0.0053, 0.4214], ["Ge", 0.7309, 0.2367, 0.4372], ["Si", 0.5219, 0.5352, 0.4229], ["Ge", 0.741, 0.7339, 0.4107], ["Si", 0.1188, 0.3694, 0.3759], ["Ge", 0.3813, 0.1127, 0.3805], ["Si", 0.1139, 0.8715, 0.3808], ["Ge", 0.377, 0.6253, 0.3765], ["Si", 0.622, 0.3723, 0.383], ["Ge", 0.8644, 0.143, 0.3789], ["Si", 0.6268, 0.8798, 0.3734], ["Ge", 0.8862, 0.6076, 0.378], ["Si", 0.998, 0.2483, 0.3352], ["Ge", 0.2455, 0.9944, 0.338], ["Si", 0.0003, 0.7458, 0.3371], ["Ge", 0.2469, 0.4973, 0.3362], ["Si", 0.5002, 0.2498, 0.339], ["Ge", 0.7536, 0.0064, 0.3352], ["Si", 0.5017, 0.7508, 0.3353], ["Ge", 0.743, 0.4929, 0.3374], ["Si", 0.1223, 0.125, 0.2938], ["Ge", 0.3778, 0.375, 0.2938], ["Si", 0.1223, 0.625, 0.2938], ["Ge", 0.3778, 0.875, 0.2938], ["Si", 0.6223, 0.125, 0.2938], ["Ge", 0.8778, 0.375, 0.2938], ["Si", 0.6223, 0.625, 0.2938], ["Ge", 0.8778, 0.875, 0.2938], ["Si", 0.0027, 0.0, 0.2519], ["Ge", 0.2472, 0.25, 0.2519], ["Si", 0.0027, 0.5, 0.2519], ["Ge", 0.2472, 0.75, 0.2519], ["Si", 0.5027, 0.0, 0.2519], ["Ge", 0.7472, 0.25, 0.2519], ["Si", 0.5027, 0.5, 0.2519], ["Ge", 0.7472, 0.75, 0.2519], ["Si", 0.1223, 0.375, 0.2099], ["Ge", 0.3778, 0.125, 0.2099], ["Si", 0.1223, 0.875, 0.2099], ["Ge", 0.3778, 0.625, 0.2099], ["Si", 0.6223, 0.375, 0.2099], ["Ge", 0.8778, 0.125, 0.2099], ["Si", 0.6223, 0.875, 0.2099], ["Ge", 0.8778, 0.625, 0.2099], ["Si", 0.0027, 0.25, 0.1679], ["Ge", 0.2472, 0.0, 0.1679], ["Si", 0.0027, 0.75, 0.1679], ["Ge", 0.2472, 0.5, 0.1679], ["Si", 0.5027, 0.25, 0.1679], ["Ge", 0.7472, 0.0, 0.1679], ["Si", 0.5027, 0.75, 0.1679], ["Ge", 0.7472, 0.5, 0.1679], ["Si", 0.1223, 0.125, 0.1259], ["Ge", 0.3778, 0.375, 0.1259], ["Si", 0.1223, 0.625, 0.1259], ["Ge", 0.3778, 0.875, 0.1259], ["Si", 0.6223, 0.125, 0.1259], ["Ge", 0.8778, 0.375, 0.1259], ["Si", 0.6223, 0.625, 0.1259], ["Ge", 0.8778, 0.875, 0.1259], ["Si", 0.9988, 0.0014, 0.0809], ["Ge", 0.2435, 0.2489, 0.0841], ["Si", 0.0063, 0.5038, 0.0839], ["Ge", 0.2457, 0.7483, 0.0812], ["Si", 0.5028, 0.9992, 0.0855], ["Ge", 0.7502, 0.246, 0.0858], ["Si", 0.5046, 0.5027, 0.0863], ["Ge", 0.7424, 0.7565, 0.0817], ["Si", 0.1244, 0.3771, 0.0411], ["Ge", 0.3774, 0.1207, 0.0451], ["Si", 0.1144, 0.8726, 0.0366], ["Ge", 0.3912, 0.6245, 0.0418], ["Si", 0.6234, 0.3738, 0.0478], ["Ge", 0.8748, 0.1336, 0.0385], ["Si", 0.6141, 0.8877, 0.0381], ["Ge", 0.8814, 0.6308, 0.0429], ["Si", 0.9809, 0.2824, 0.9998], ["Ge", 0.2729, 0.9814, 0.9993], ["Si", 0.9753, 0.76, 0.9948], ["Ge", 0.2955, 0.4628, 0.0032], ["Si", 0.4989, 0.2537, 0.0085], ["Ge", 0.7043, 0.0541, 0.9962], ["Si", 0.4779, 0.7742, 0.9982], ["Ge", 0.7681, 0.4791, 0.008], ["Si", 0.4457, 0.6005, 0.5947], ["O", 0.1166, 0.275, 0.753], ["La", 0.5746, 0.7359, 0.6914], ["O", 0.5468, 0.7522, 0.7572], ["Si", 0.1866, 0.4601, 0.855], ["O", 0.9649, 0.6991, 0.583], ["O", 0.966, 0.8174, 0.513], ["O", 0.272, 0.2906, 0.4599], ["O", 0.41, 0.4837, 0.6211], ["Si", 0.3713, 0.5077, 0.9145], ["O", 0.8906, 0.7857, 0.8283], ["O", 0.7904, 0.4024, 0.7685], ["O", 0.8797, 0.3812, 0.9866], ["O", 0.3222, 0.7286, 0.7188], ["O", 0.6323, 0.3698, 0.6004], ["O", 0.1332, 0.5451, 0.5361], ["O", 0.1139, 0.3334, 0.8476], ["O", 0.7532, 0.9305, 0.5115], ["O", 0.2818, 0.5332, 0.9538], ["O", 0.4027, 0.4633, 0.7218], ["O", 0.1298, 0.5988, 0.4345], ["La", 0.4798, 0.9388, 0.7675], ["Si", 0.8949, 0.0813, 0.5764], ["La", 0.4163, 0.2771, 0.5958], ["O", 0.0375, 0.2257, 0.6784], ["La", 0.4057, 0.6015, 0.782], ["O", 0.5349, 0.095, 0.8149], ["Si", 0.1896, 0.6426, 0.5665], ["O", 0.5388, 0.7344, 0.9571], ["O", 0.504, 0.461, 0.9259], ["O", 0.0479, 0.2239, 0.9622], ["O", 0.7018, 0.5483, 0.9653], ["O", 0.4836, 0.9321, 0.6913], ["O", 0.6623, 0.0612, 0.7374], ["O", 0.8743, 0.8601, 0.9817], ["O", 0.7545, 0.0243, 0.9449], ["O", 0.2194, 0.8905, 0.6637], ["O", 0.6586, 0.8523, 0.8292], ["O", 0.1751, 0.6044, 0.6134], ["O", 0.7883, 0.2405, 0.6757], ["O", 0.9247, 0.132, 0.623], ["O", 0.1117, 0.1139, 0.4333], ["O", 0.9093, 0.0357, 0.7282], ["O", 0.1094, 0.698, 0.6902], ["O", 0.2715, 0.0368, 0.9476], ["Si", 0.2028, 0.8027, 0.7041], ["La", 0.6141, 0.2558, 0.7796], ["O", 0.9237, 0.1869, 0.5458], ["O", 0.5926, 0.169, 0.9825], ["La", 0.0684, 0.1429, 0.9005], ["O", 0.8651, 0.4358, 0.8543], ["O", 0.4517, 0.7059, 0.629], ["La", 0.9495, 0.2822, 0.8021], ["O", 0.7771, 0.8178, 0.9073], ["Si", 0.763, 0.7855, 0.8033], ["Si", 0.4015, 0.3178, 0.7139], ["Si", 0.3567, 0.0323, 0.9061], ["O", 0.9258, 0.9766, 0.4568], ["La", 0.191, 0.7276, 0.9144], ["O", 0.4041, 0.2431, 0.7561], ["O", 0.0685, 0.1096, 0.823], ["Si", 0.1281, 0.3129, 0.7062], ["O", 0.6177, 0.6461, 0.4311], ["La", 0.305, 0.4257, 0.5073], ["O", 0.4654, 0.0837, 0.6199], ["O", 0.2986, 0.416, 0.8854], ["O", 0.5033, 0.3747, 0.5367], ["O", 0.9808, 0.9563, 0.5763], ["La", 0.9783, 0.6053, 0.6448], ["La", 0.6213, 0.077, 0.6654], ["Si", 0.2879, 0.8681, 0.8368], ["Si", 0.7912, 0.0197, 0.7557], ["O", 0.3953, 0.3403, 0.9879], ["O", 0.5005, 0.016, 0.9062], ["La", 0.0355, 0.9252, 0.7966], ["O", 0.5499, 0.894, 0.5548], ["O", 0.1601, 0.7898, 0.5604], ["Si", 0.692, 0.9204, 0.5566], ["La", 0.8843, 0.6351, 0.8786], ["O", 0.251, 0.4956, 0.8129], ["La", 0.94, 0.3939, 0.5294], ["O", 0.6844, 0.5574, 0.7198], ["O", 0.0209, 0.6954, 0.9534], ["O", 0.5193, 0.2826, 0.6867], ["O", 0.2957, 0.7485, 0.4703], ["O", 0.3755, 0.6392, 0.8932], ["O", 0.871, 0.2108, 0.879], ["La", 0.3855, 0.907, 0.6184], ["Si", 0.9144, 0.2555, 0.6513], ["O", 0.9738, 0.957, 0.9147], ["Si", 0.8498, 0.9119, 0.9353], ["O", 0.2711, 0.2916, 0.6898], ["O", 0.6795, 0.876, 0.6497], ["La", 0.6902, 0.4259, 0.6623], ["O", 0.9089, 0.3879, 0.6312], ["O", 0.6706, 0.5935, 0.8885], ["O", 0.133, 0.8925, 0.7349], ["O", 0.2799, 0.98, 0.8053], ["O", 0.7516, 0.6486, 0.6423], ["O", 0.7209, 0.3723, 0.916], ["Si", 0.7771, 0.788, 0.6281], ["La", 0.264, 0.1989, 0.8116], ["Si", 0.8626, 0.8747, 0.485], ["O", 0.4574, 0.5302, 0.466], ["O", 0.3999, 0.7873, 0.8225], ["O", 0.3167, 0.8989, 0.8855], ["O", 0.1064, 0.5658, 0.8768], ["O", 0.7598, 0.8094, 0.5797], ["O", 0.1576, 0.8056, 0.8419], ["La", 0.6756, 0.0677, 0.8644], ["O", 0.9723, 0.4343, 0.462], ["La", 0.4812, 0.7521, 0.4953], ["O", 0.3442, 0.6405, 0.5596], ["Si", 0.0112, 0.8169, 0.5595], ["O", 0.6215, 0.1135, 0.4331], ["La", 0.2728, 0.5519, 0.6737], ["Si", 0.704, 0.5226, 0.7673], ["Si", 0.6457, 0.4957, 0.9238], ["O", 0.4936, 0.9181, 0.4572], ["O", 0.75, 0.0417, 0.5796], ["O", 0.2922, 0.1339, 0.879], ["O", 0.2625, 0.3049, 0.5594], ["Si", 0.7859, 0.3297, 0.8747], ["O", 0.792, 0.8716, 0.7638], ["O", 0.8095, 0.095, 0.7976], ["O", 0.3522, 0.8448, 0.9853], ["Si", 0.619, 0.4405, 0.5569], ["O", 0.6796, 0.2773, 0.8455], ["O", 0.7468, 0.4484, 0.5346], ["O", 0.8042, 0.77, 0.4581], ["La", 0.551, 0.7762, 0.8904], ["O", 0.0972, 0.4489, 0.6935], ["O", 0.906, 0.8244, 0.6489], ["O", 0.7528, 0.6412, 0.7929], ["O", 0.577, 0.4779, 0.7874], ["La", 0.0203, 0.9786, 0.6728], ["O", 0.5671, 0.5817, 0.5674]]}, "definitions": "The barrier for holes is the channel's valence edge less the insulator's, and that for electrons is the insulator's conduction edge less the channel's. By our own rule, the glass's valence edge passes over one filled level for every 20 anions, which in oxides usually puts it 0.2 to 0.7 eV under the highest, and with nitrogen can put it further. Its conduction edge passes over up to as many empty levels that are spread over fewer than ten atoms.", "run_times": ["r²SCAN and HSE06 on the channel's crystal in our DFT code (8 atoms): 40 s on 16 vCPUs (AMD EPYC).", "melt, quench and vibrations of the glass with PET-MAD, 6 runs (99 atoms): 2,179 to 2,580 s each on 4 vCPUs (AMD EPYC).", "r²SCAN relaxation of the glass in our DFT code, 6 runs (99 atoms): 121 to 336 s each on 16 vCPUs (AMD EPYC, Intel Xeon).", "levels of the glass in our DFT code, once with HSE06 and twice with dielectric-dependent PBE0, 6 runs (99 atoms): 197 to 767 s each on 16 vCPUs (AMD EPYC, Intel Xeon).", "melt and quench of the insulator on the channel with PET-MAD, 10 runs (225 atoms): 513 to 2,473 s each on 16 vCPUs (AMD EPYC, Intel Xeon).", "r²SCAN relaxation of the stack in our DFT code, 10 runs (225 atoms): 178 to 400 s each on 16 vCPUs (AMD EPYC, Intel Xeon)."]}